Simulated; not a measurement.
{"formula": "Tl2PbCeI8", "space_group": "P2/m", "property": "orbital make-up of the electronic states", "method": {"name": "r²SCAN+rVV10, with Löwdin's projections of the states", "program": "our DFT code", "known_error": "In our tests on 61 crystals, our DFT code and VASP agreed within 0.05 eV on a centre and 1 point on a share nine times in ten, but another choice of orbitals often changes a share by 10 to 60% of itself, and typically moves a centre by 0.1 eV, or by 0.3 for an early metal's d and 0.7 for a metal's p."}, "notes": ["Our DFT code projects the states on free atoms' orbitals, made orthogonal by Löwdin's method, and our own script averages over energy, so counts and shares are approximate.", "A shell's centre is the mean energy of the middle 80% of its filled states, over all its element's atoms, and its marks are the means around their 10% and 90% points. Its count includes its share of the bonds, so a formally empty shell has one too.", "Energies are from the valence-band top, and states are counted down to −12 eV, or −17 for Tl 6s, Tl 6p, Pb 6s, Pb 6p, Ce 5d and I 5p. A shell may have gaps between its marks, so its centre is a mean and needn't be a level. Weight in a distant band can pull a mark far out, and the centre too.", "The shares of the highest filled and the lowest empty state are means over any states that are degenerate with them. Those within 0.3 eV can differ, since a flatter band nearby can outweigh that state.", "The rest of the states lies in shells that aren't named, such as most elements' outer s, or in no orbital, as between the atoms. Most metals' empty p shells aren't projected on, so their neighbours' counts and shares take in part of that weight.", "The d shell of Ce is wide enough to take in part of the neighbours' states, so its weight in the filled states can be too high.", "These states are calculated without spin–orbit coupling, which would split Ce 4f, I 5p, Pb 6p and Tl 6p.", "The remaining notes are on the crystal's structure and ground state.", "r²SCAN leaves the 4f electron of trivalent Ce at the Fermi level, which can make an insulator a metal. A partly filled 4f shell has several states in r²SCAN, and a calculation can end in one that is up to 0.1 eV per atom above the lowest.", "Without spin–orbit coupling, the gap in r²SCAN+rVV10 of a compound of Pb, Bi or Po can be far wider than the real one, as it is in PbTe and Bi₂Te₃."], "caution": "The crystal's structure or ground state is in some doubt; see the notes after the results.", "structure": {"cell": {"a": 7.244, "b": 9.237, "c": 8.1, "beta": 90.11}, "sites": [["Tl", "2i", 0, 0.248, 0], ["Pb", "1g", 0.5, 0, 0.5], ["Ce", "1h", 0.5, 0.5, 0.5], ["I", "2m", 0.2657, 0, 0.169], ["I", "2n", 0.2942, 0.5, 0.1814], ["I", "4o", 0.2459, 0.2636, 0.6338]], "relaxed_in": "r²SCAN+rVV10", "starting_structure": "a calculated one from the Alexandria database"}, "values": {"filled_shells": {"Tl 6s": {"electrons_per_atom": 1.9, "centre_eV": -4.03, "lower_mark_eV": -4.9, "upper_mark_eV": -0.3}, "Tl 6p": {"electrons_per_atom": 1.0, "centre_eV": null, "lower_mark_eV": null, "upper_mark_eV": -0.9}, "Pb 6s": {"electrons_per_atom": 2.0, "centre_eV": -7.21, "lower_mark_eV": -8.9, "upper_mark_eV": -2.0}, "Pb 6p": {"electrons_per_atom": 1.6, "centre_eV": null, "lower_mark_eV": null, "upper_mark_eV": -1.7}, "Ce 5d": {"electrons_per_atom": 2.1, "centre_eV": null, "lower_mark_eV": null, "upper_mark_eV": -1.3}, "Ce 4f": {"electrons_per_atom": 1.1, "centre_eV": -1.13, "lower_mark_eV": -1.9, "upper_mark_eV": -0.3}, "I 5p": {"electrons_per_atom": 5.2, "centre_eV": -1.7, "lower_mark_eV": -3.0, "upper_mark_eV": -0.6}}, "shares_within_0.3_eV_of_the_valence_band_top_percent": {"I 5p": 70, "Tl 6s": 17, "Ce 4f": 6, "Tl 6p": 2, "Pb 6s": 2, "Ce 5d": 1, "the rest": 1}, "shares_within_0.3_eV_of_the_conduction_band_bottom_percent": {"Ce 4f": 94, "I 5p": 5}, "shares_of_the_highest_filled_state_percent": {"I 5p": 52, "Ce 4f": 22, "Tl 6s": 16, "Pb 6s": 6, "Tl 6p": 3, "the rest": 1}, "shares_of_the_lowest_empty_state_percent": {"Ce 4f": 100}}, "ground_state": {"method": "r²SCAN+rVV10", "program": "our DFT code", "energy_above_hull_meV_per_atom": 90, "magnetic_order": "none"}, "notes_on_the_results": {"notes": ["Part of Tl 6p lies far down, among the s bands, which pull its lower mark down to −11.8 eV, and can pull its centre too, which comes out at −3.65 eV, so neither is given as a value.", "Part of Pb 6p lies far down, among the s bands, which pull its lower mark down to −11.3 eV, and can pull its centre too, which comes out at −3.43 eV, so neither is given as a value.", "Part of Ce 5d lies far down, among the s bands, which pull its lower mark down to −10.8 eV, and can pull its centre too, which comes out at −3.11 eV, so neither is given as a value.", "The remaining notes are on the crystal's structure and ground state.", "Its Ce comes out tetravalent, with no moment, which is doubtful in a compound without N, O, F or Cl: in our tests Ce was trivalent in all 30 such compounds that had a gap and a measured structure, though most of their formulas ask for that. So the real crystal, if it exists, may have moments on Ce, and then a narrower gap or none, whatever the method's usual error."]}, "run_times": {"this_property": ["Our DFT code, r²SCAN+rVV10 single point with density of states (12 atoms, 4×4×4 k-mesh, 336-point k-mesh for the density of states): 89 s on 16 vCPUs (Intel Xeon)."]}}